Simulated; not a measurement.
{"formula": "KAgO", "space_group": "I4/mmm", "property": "point defect", "of": {"defect": "Sr on Ag's site"}, "method": {"name": "r²SCAN supercell at one k-point, searched from several starting structures in PBEsol, corrected for its size, and set against HSE06's band edges", "program": "VASP 6.6.1, with our DFT code for the band edges and the permittivity, and pydefect 0.10.1 for the correction"}, "notes": ["Charges from +1 to −1 were calculated, in a supercell of 48 atoms whose images lie 10.9 Å apart. There, at one mean-value k-point, away from Γ, VASP relaxed eight defect structures with PBEsol, and then, with r²SCAN, the best at each charge that the defect held. A relaxation stops, often at its first step in the second functional, once it is predicted to gain under 4 meV more in the first or 8 meV in the second, and that gain is counted. One that runs out of steps may have up to 50 meV left. The size correction (after Kumagai and Oba) uses a static permittivity of 5.0 to 6.3 by axis.", "O₂ is taken as no richer than at 1000 K and 1 bar, and all else is at 0 K.", "The remaining notes are on the crystal's structure and ground state.", "r²SCAN puts Cu's and Ag's filled d levels too high, so such a compound's gap is typically 0.8 to 1.5 eV too narrow, and can close."], "caution": "Some of these results are doubtful; see the notes after them.", "values": {"host_band_gap_eV": 2.94, "stable_charges": [1, 0], "further_charges_may_be_stable": true, "transition_levels": [{"charges": "+1/0", "above_valence_band_eV": null, "below_conduction_band_eV": null}], "formation_energy_with_fermi_level_at_valence_band_top_eV": {"+1": 0.72, "0": null}, "formation_energy_with_fermi_level_in_mid_gap_eV": 2.19, "growth_for_these_energies": {"favours_the_defect": "most", "chemical_potentials_from_elements_at_0_K_eV": {"Sr": -4.4, "Ag": 0.0}, "in_equilibrium_with": ["elemental Ag", "solid SrO from the Materials Project", "solid K₃AgO₂ from the Materials Project"]}, "unpaired_electrons": {"+1": 0, "0": 1}}, "structure": {"cell": {"a": 9.837, "c": 5.447}, "sites": [["K", "8i", 0.3213, 0, 0], ["Ag", "8h", 0.3513, 0.3513, 0], ["O", "8j", 0.2049, 0.5, 0]], "relaxed_in": "r²SCAN", "starting_structure": "a measured one from the Crystallography Open Database"}, "ground_state": {"method": "r²SCAN", "program": "our DFT code", "energy_above_hull_meV_per_atom": 0, "magnetic_order": "none"}, "notes_on_the_results": {"notes": ["Aligned by the mean electrostatic potential, HSE06's valence-band top lies 0.75 eV below r²SCAN's, and its conduction-band bottom 0.31 eV above r²SCAN's, whose gap is 1.88 eV with the supercell's settings. Unless it is said below, a deep level stays put while those edges move, so its depth changes by that edge's shift.", "It isn't clear whether one of its orbitals shifts with a band edge from r²SCAN to HSE06, which leaves its donor level (between 0.09 and 0.40 eV below the conduction-band bottom) unsettled.", "At a charge of +1, it has 2 O at 2.24 Å, where Ag had 2 O at 2.05 Å, and lies 0.9 Å off the site. At a charge of 0, with one unpaired electron and 44% of the atoms' spin on one Sr, two Ag, two O and three K, it has 2 O at 2.28 Å, where Ag had 2 O at 2.05 Å, and lies 0.5 Å off the site.", "At a charge of 0 the defect can capture a hole from the valence-band top, which frees 2.53 eV. Its luminescence isn't settled, since its level (+1/0) turns on whether one of its orbitals moves with a band edge, which is in doubt, so these numbers are only for information. The atoms then move, by 4.4 amu^½ Å in mass-weighted distance, and give 0.36 eV to phonons, so the emission peaks at 2.18 eV. Of that relaxation, 0.19 eV is the correction for the cell's size, mostly for the ions' polarisation beyond it. The motion and its forces are only those within the cell. By the forces that set off that motion, the phonons' mean energy is 29 meV, and so the Huang–Rhys factor is 12. That makes the band 0.24 eV wide at half its height in the cold, and 0.34 eV at 300 K. The two states' parabolas cross 3.3 eV up, which is the classical barrier to capture without light. Any error in HSE06's gap passes into these energies.", "At a charge of −1 the extra electrons spread widely from each of the search's usual starting structures that settled in PBEsol, whose conduction band lies too low. So two distorted starting structures were relaxed again at a k-point where that band lies 0.26 eV higher. The lowest structure that kept those electrons localised gave no such state back at the usual k-point, with its atoms held. A DX centre isn't ruled out.", "These numbers aren't settled, and are only for information. With the Fermi level at the valence-band top, the formation energy came out at 3.25 eV at a charge of 0 and 6.93 eV at −1. Counted from the valence-band top, the runs put the level (+1/0) at 2.54 eV.", "Only the nearest neighbours are listed, so longer bonds may be left out. HSE06 often makes so wide a gap too narrow, by a few tenths of an eV or, in the widest, by over 2 eV, so levels may lie further from one edge or both than is given, and one just inside the true gap may be missed. The edges' error also passes into the formation energies of charged states, and of those with a shallow or localised carrier."], "on_the_method": {"known_error": "Twenty donors' levels were 0.15 eV from measured ones on average, but the seven deeper than 0.1 eV were 0.4 off and the worst 1.4; formation energies were 0.5 eV off for Schottky and Frenkel pairs, nearly all in halides, and a like calculation of neutral oxygen vacancies was 0.8 eV off."}}, "run_times": {"this_property": ["Our DFT code, r²SCAN single point (12 atoms, 45 k-points): 5 s on 4 vCPUs (Intel Xeon).", "Our DFT code, HSE06 single point with band energies (12 atoms, 45 k-points, bands at 2 k-points): 47 s on 16 vCPUs (Intel Xeon).", "Our DFT code, r²SCAN single point with band energies (12 atoms, 81 k-points, bands at 4 k-points): 7 s on 4 vCPUs (Intel Xeon).", "Our DFT code, r²SCAN DFPT Γ-point phonons, permittivity and Born charges with their ground state (12 atoms, 81 k-points, further k-points of its own for the field's response): 36 s on 16 vCPUs (AMD EPYC).", "pydefect, finite-size charge corrections, 10 runs: 2 to 3 s each on 4 vCPUs (Intel Xeon), summing to 22 s.", "Its runs, timed or not, include those on the perfect crystal, and any on an element, but not those behind its hull of competing phases."]}}